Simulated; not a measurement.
{"material": "HfSi on ZnO(0001)", "family": "contacts to zinc oxide and gallium oxide", "design": {"semiconductor": "ZnO", "face": "(0001)", "contact": "HfSi"}, "name": "HfSi on ZnO(0001)", "semiconductor": "ZnO", "semiconductor_face": "(0001)", "contact": "HfSi", "contact_structure": "FeB type", "contact_space_group": "Pnma", "spin": "none, so any magnetic order is left out", "terminating_element": null, "segregated_element": null, "method": "Periodic cells of alternating semiconductor and contact, each with two interfaces and its own orientation of the contact, which takes the strain. The learned potential PET-MAD chose each cell's endings and arrangement. Our DFT code then relaxed all but the semiconductor's middle in r²SCAN (PAW, 480 eV). A barrier joins r²SCAN's Fermi level to the bulk's HSE06 band edges through the electrostatic potential in that middle, with spin–orbit coupling in the valence edge. It is the named face's, and the interface energy is the mean of that face's and the opposite one's. The interface energy is against the bulk semiconductor and the strained contact, whose strain energy is the learned potential's, at the chemical potentials given, which are in the middle of any range that is left free, and against the pure element for any added atoms. That with no reservoir has each cell at the potentials that favour it least, of those that the two crystals allow. A relaxation has settled once its forces are under 0.12 eV/Å and the next step promises under 0.03 eV, or once they are under 0.35 eV/Å and two steps have gained under 0.03 eV.", "check_against_measurements": {"summary": "This method failed its comparison with measurements on such contacts. Against published electron barriers of 28 contacts on ZnO and β-Ga₂O₃, it was 0.57 eV off (root mean square), and 0.28 eV too low on average. The difference between two contacts was 0.75 eV off, which is worse than the 0.25 eV of predicting none, as it makes barriers vary with the metal far more than measured ones do. Compounds and interface energies are unchecked. That comparison came before the search was made to favour stoichiometric faces, and a rerun of most of its cases was still worse than predicting none. The calculated gaps of ZnO and β-Ga₂O₃ are only 2.50 and 4.19 eV, against a measured 3.35 (as quoted in Allen's thesis, University of Canterbury, 2008) and 4.88 (as quoted by Mock et al., Physical Review B 96, 245205, 2017), so hole barriers are probably too low. So these values are this method's, and aren't known to be a real contact's.", "properties": {}}, "notes": ["on this polar face the barrier is rough, as the potential's slope in the semiconductor's middle is followed in a straight line to the face", "every interface is clean and at 0 K; the search lets the outer 3 to 4 Å of each crystal mix, which for a reactive metal can take up most or all of the contact, as that may be only 11 Å thick", "the search is short and can miss the lowest arrangement, and the barriers have no image lowering or band bending", "the k-mesh is shifted to leave out the zone's centre, so states at a band's very edge aren't sampled; a negative barrier means that the Fermi level lies in the band, and its size is rough", "VASP supplied the band edges' small steps from the k-mesh to the true extrema, and the spin–orbit shift", "in choosing the cells, any more or less O than a stoichiometric face has was priced at whichever end of the semiconductor's range of chemical potentials favours it least", "the search could add or remove outer atoms, so the element that meets the contact needn't be the one that usually ends this face"], "caution": "Some of these results are doubtful; see the notes after them.", "electron_barrier_eV": -0.88, "hole_barrier_eV": 3.38, "hse06_band_gap_eV": 2.5, "interface_energy_J_per_m2": -2.08, "interface_energy_with_no_reservoir_J_per_m2": 0.3, "values_are": "means over the cells", "cells_without_a_result": 0, "barrier_standard_error_eV": 0.27, "barrier_standard_error_is": "from the 0.27 eV by which such a contact's cells usually scatter", "chemical_potentials_against_the_elements_eV": {"Zn": -1.64, "O": -1.64, "Hf": -0.86, "Si": -0.86}, "cells": [{"contact_face": "(001)", "contact_strains_percent": [-0.9, -5.7], "area_angstrom2": 72.7, "formula": "Hf34O81Si26Zn72", "electron_barrier_eV": -0.88, "hole_barrier_eV": 3.38, "interface_energy_J_per_m2": -2.08, "rough_electron_barrier_at_the_opposite_face_eV": 0.25, "depth_of_the_deepest_atom_whose_bonding_differs_from_the_bulks_angstrom": 5.5, "k_mesh": [4, 2, 1], "largest_force_eV_per_angstrom": 0.06, "relaxation_settled": true, "thickest_mixed_layer_angstrom": 2.5, "contact_atoms": 60, "contact_atoms_over_3.6_angstrom_from_the_semiconductors": 29, "structure_from_the_learned_potential": {"lattice_angstrom": [[6.478, 0.0, 0.0], [0.0, 11.219, 0.0], [1.093, 3.871, 39.25]], "species": ["Hf", "Si", "Si", "Si", "Hf", "Hf", "Si", "Hf", "Hf", "Hf", "Si", "Si", "O", "O", "Hf", "Hf", "O", "Zn", "Zn", "Hf", "O", "O", "O", "O", "O", "Hf", "O", "Zn", "Zn", "Zn", "Zn", "Zn", "Zn", "O", "O", "O", "O", "O", "O", "O", "O", "Zn", "Zn", "Zn", "Zn", "Zn", "Zn", "Zn", "Zn", "O", "O", "O", "O", "O", "O", "O", "O", "Zn", "Zn", "Zn", "Zn", "Zn", "Zn", "Zn", "Zn", "O", "O", "O", "O", "O", "O", "O", "O", "Zn", "Zn", "Zn", "Zn", "Zn", "Zn", "Zn", "Zn", "O", "O", "O", "O", "O", "O", "O", "O", "Zn", "Zn", "Zn", "Zn", "Zn", "Zn", "Zn", "Zn", "O", "O", "O", "O", "O", "O", "O", "O", "Zn", "Zn", "Zn", "Zn", "Zn", "Zn", "Zn", "Zn", "O", "O", "O", "O", "O", "O", "O", "O", "Zn", "Zn", "Zn", "Zn", "Zn", "Zn", "Zn", "Zn", "Zn", "Zn", "Zn", "Zn", "Zn", "O", "O", "Zn", "O", "O", "Zn", "O", "O", "O", "O", "Zn", "O", "Zn", "Zn", "O", "Zn", "Zn", "Zn", "O", "Zn", "O", "O", "Zn", "O", "O", "Zn", "O", "O", "O", "O", "O", "O", "Hf", "Hf", "Hf", "Hf", "O", "O", "O", "Hf", "Hf", "Si", "Si", "Hf", "Hf", "Si", "Si", "Hf", "Si", "Si", "Si", "Si", "Hf", "Hf", "Hf", "Hf", "Hf", "Hf", "Si", "Si", "Si", "Si", "Si", "Si", "Hf", "Hf", "Hf", "Hf", "Hf", "Hf", "Si", "Si", "Si", "Si", "Si", "Si", "Hf", "Hf", "Hf"], "cartesian_positions_angstrom": [[4.355, 5.858, -15.056], [2.534, 0.083, -15.284], [2.438, 7.605, -15.289], [2.48, 3.958, -15.21], [4.359, 9.368, -15.137], [4.333, 2.034, -15.119], [5.729, 0.085, -13.975], [1.219, 1.978, -13.956], [1.24, 5.798, -13.569], [1.23, 9.5, -13.89], [5.81, 3.926, -13.951], [5.88, 7.654, -13.834], [3.201, 2.001, -12.978], [3.054, 9.18, -12.781], [3.459, -0.008, -12.559], [3.543, 3.984, -12.541], [3.273, 6.029, -12.896], [6.507, 3.194, -11.778], [0.293, 0.448, -11.822], [3.271, 7.565, -11.266], [4.771, 6.225, -10.688], [1.626, 8.614, -10.586], [4.88, 8.758, -10.744], [3.382, 0.136, -10.566], [3.256, 3.713, -10.572], [6.394, 7.446, -10.406], [1.338, 6.171, -11.289], [1.534, 10.491, -10.009], [5.206, 10.618, -10.046], [5.115, 4.37, -10.009], [2.748, 1.91, -9.933], [0.184, 1.799, -9.828], [1.393, 4.452, -10.096], [6.472, 7.44, -8.388], [1.652, 10.294, -8.085], [4.924, 10.304, -8.134], [4.881, 4.646, -8.104], [3.199, 1.879, -8.048], [3.238, 7.46, -8.434], [1.607, 4.715, -8.177], [6.452, 1.868, -7.928], [1.71, 8.368, -7.634], [4.76, 8.394, -7.643], [3.26, 5.684, -7.622], [-0.004, 5.614, -7.479], [3.293, 11.206, -7.47], [4.804, 2.809, -7.408], [0.04, 11.18, -7.372], [1.606, 2.884, -7.397], [0.01, -0.021, -5.444], [3.251, 11.201, -5.515], [1.618, 2.834, -5.467], [6.477, 5.636, -5.546], [4.843, 2.818, -5.468], [3.239, 5.629, -5.621], [1.618, 8.387, -5.644], [4.853, 8.394, -5.654], [4.856, 10.236, -4.895], [1.642, 10.234, -4.899], [6.47, 1.873, -4.882], [4.839, 4.705, -4.901], [3.227, 1.851, -4.88], [1.638, 4.721, -4.894], [6.472, 7.51, -4.915], [3.238, 7.478, -4.921], [4.858, 10.284, -2.929], [1.619, 10.284, -2.929], [6.478, 1.87, -2.929], [4.858, 4.675, -2.929], [3.239, 1.87, -2.929], [1.619, 4.675, -2.929], [6.478, 7.48, -2.929], [3.239, 7.48, -2.929], [0.0, 0.0, -2.296], [3.239, 11.219, -2.296], [1.619, 2.805, -2.296], [6.478, 5.61, -2.296], [4.858, 2.805, -2.296], [3.239, 5.61, -2.296], [1.619, 8.415, -2.296], [4.858, 8.415, -2.296], [0.0, 0.0, -0.316], [3.239, 11.219, -0.316], [1.619, 2.805, -0.316], [6.478, 5.61, -0.316], [4.858, 2.805, -0.316], [3.239, 5.61, -0.316], [1.619, 8.415, -0.316], [4.858, 8.415, -0.316], [4.858, 10.284, 0.316], [1.619, 10.284, 0.316], [6.478, 1.87, 0.316], [4.858, 4.675, 0.316], [3.239, 1.87, 0.316], [1.619, 4.675, 0.316], [6.478, 7.48, 0.316], [3.239, 7.48, 0.316], [4.858, 10.284, 2.296], [1.619, 10.284, 2.296], [6.478, 1.87, 2.296], [4.858, 4.675, 2.296], [3.239, 1.87, 2.296], [1.619, 4.675, 2.296], [6.478, 7.48, 2.296], [3.239, 7.48, 2.296], [0.0, 0.0, 2.929], [3.239, 11.219, 2.929], [1.619, 2.805, 2.929], [6.478, 5.61, 2.929], [4.858, 2.805, 2.929], [3.239, 5.61, 2.929], [1.619, 8.415, 2.929], [4.858, 8.415, 2.929], [0.012, -0.005, 4.975], [3.229, 11.198, 4.953], [1.647, 2.816, 4.944], [6.492, 5.605, 4.86], [4.891, 2.82, 4.952], [3.243, 5.613, 4.92], [1.538, 8.379, 4.962], [4.816, 8.458, 4.915], [4.859, 10.315, 5.584], [1.62, 10.241, 5.58], [6.522, 1.871, 5.528], [4.892, 4.724, 5.654], [3.255, 1.856, 5.501], [1.6, 4.691, 5.516], [6.384, 7.414, 5.685], [3.199, 7.491, 5.272], [4.92, 3.016, 7.69], [6.568, 0.012, 8.086], [3.519, 5.586, 7.736], [5.117, 8.237, 7.732], [6.319, 5.802, 7.774], [1.684, 10.204, 7.601], [3.322, 1.886, 7.536], [1.756, 2.957, 8.061], [6.571, 1.935, 7.622], [1.657, 4.852, 7.554], [1.645, 8.406, 8.436], [4.904, 10.242, 7.668], [3.406, 7.446, 8.384], [4.957, 4.604, 8.797], [6.461, 7.434, 8.95], [3.247, 0.028, 8.188], [1.91, 2.998, 10.13], [5.1, 4.627, 10.671], [0.31, 1.985, 10.439], [1.913, 8.557, 10.464], [4.896, 10.555, 10.461], [1.911, 4.804, 10.803], [3.617, 7.637, 10.4], [3.19, 11.372, 10.275], [6.76, 7.529, 10.906], [0.209, 5.531, 11.29], [3.571, 5.757, 11.256], [3.315, 1.943, 11.02], [6.623, 0.098, 10.157], [5.21, 2.696, 11.267], [1.626, 10.334, 11.062], [4.967, 8.863, 11.328], [1.752, 6.837, 12.845], [0.85, 9.641, 12.9], [3.334, 2.124, 13.008], [0.784, 3.629, 13.19], [5.494, 7.158, 13.133], [0.313, 5.627, 13.466], [3.585, 6.29, 13.32], [5.315, 2.606, 13.391], [5.32, 9.259, 13.403], [4.806, 4.579, 13.64], [3.809, 10.622, 13.954], [3.61, 8.165, 14.226], [2.056, 2.623, 14.48], [2.102, 9.623, 14.513], [0.32, 0.624, 14.516], [2.147, 5.647, 15.54], [4.44, 0.238, 15.884], [4.401, 4.185, 16.013], [6.252, 9.482, 16.04], [6.211, 2.29, 16.056], [4.33, 7.671, 16.194], [6.312, 5.92, 16.227], [3.047, 2.162, 17.188], [3.053, 5.876, 17.638], [3.005, 9.651, 17.26], [1.14, 0.306, 17.238], [1.167, 3.992, 17.502], [1.196, 7.761, 17.464], [5.44, 2.129, 18.68], [5.451, 5.874, 18.8], [5.436, 9.642, 18.667], [3.567, 0.287, 18.65], [3.594, 3.961, 18.789], [3.599, 7.79, 18.847], [0.341, 0.27, 19.947], [0.352, 3.993, 20.051], [0.35, 7.776, 20.034], [2.196, 2.11, 20.019], [2.2, 5.882, 20.134], [2.196, 9.659, 20.022], [4.399, 0.264, 21.304], [4.421, 3.997, 21.368], [4.425, 7.775, 21.406], [6.254, 2.121, 21.435], [6.258, 5.885, 21.489], [6.25, 9.64, 21.449], [3.038, 2.117, 22.619], [3.056, 5.888, 22.687], [3.032, 9.636, 22.648], [1.169, 0.267, 22.677], [1.197, 3.991, 22.7], [1.191, 7.778, 22.706]]}, "structure_relaxed_in_r2scan": {"lattice_angstrom": [[6.478, 0.0, 0.0], [0.0, 11.219, 0.0], [1.218, 3.866, 39.282]], "species": ["Hf", "Si", "Si", "Si", "Hf", "Hf", "Si", "Hf", "Hf", "Hf", "Si", "Si", "O", "O", "Hf", "Hf", "O", "Zn", "Zn", "Hf", "O", "O", "O", "O", "O", "Hf", "O", "Zn", "Zn", "Zn", "Zn", "Zn", "Zn", "O", "O", "O", "O", "O", "O", "O", "O", "Zn", "Zn", "Zn", "Zn", "Zn", "Zn", "Zn", "Zn", "O", "O", "O", "O", "O", "O", "O", "O", "Zn", "Zn", "Zn", "Zn", "Zn", "Zn", "Zn", "Zn", "O", "O", "O", "O", "O", "O", "O", "O", "Zn", "Zn", "Zn", "Zn", "Zn", "Zn", "Zn", "Zn", "O", "O", "O", "O", "O", "O", "O", "O", "Zn", "Zn", "Zn", "Zn", "Zn", "Zn", "Zn", "Zn", "O", "O", "O", "O", "O", "O", "O", "O", "Zn", "Zn", "Zn", "Zn", "Zn", "Zn", "Zn", "Zn", "O", "O", "O", "O", "O", "O", "O", "O", "Zn", "Zn", "Zn", "Zn", "Zn", "Zn", "Zn", "Zn", "Zn", "Zn", "Zn", "Zn", "Zn", "O", "O", "Zn", "O", "O", "Zn", "O", "O", "O", "O", "Zn", "O", "Zn", "Zn", "O", "Zn", "Zn", "Zn", "O", "Zn", "O", "O", "Zn", "O", "O", "Zn", "O", "O", "O", "O", "O", "O", "Hf", "Hf", "Hf", "Hf", "O", "O", "O", "Hf", "Hf", "Si", "Si", "Hf", "Hf", "Si", "Si", "Hf", "Si", "Si", "Si", "Si", "Hf", "Hf", "Hf", "Hf", "Hf", "Hf", "Si", "Si", "Si", "Si", "Si", "Si", "Hf", "Hf", "Hf", "Hf", "Hf", "Hf", "Si", "Si", "Si", "Si", "Si", "Si", "Hf", "Hf", "Hf"], "cartesian_positions_angstrom": [[4.274, 5.865, -15.063], [2.405, 0.141, -15.31], [2.32, 7.624, -15.275], [2.383, 3.985, -15.254], [4.25, 9.435, -15.124], [4.245, 2.069, -15.142], [5.637, 0.148, -13.97], [1.109, 2.032, -13.967], [1.115, 5.789, -13.603], [1.118, 9.559, -13.895], [5.704, 3.944, -13.968], [5.779, 7.687, -13.858], [3.102, 2.043, -12.991], [3.064, 9.324, -12.907], [3.379, 0.084, -12.486], [3.455, 3.984, -12.489], [3.195, 5.977, -12.949], [6.332, 3.156, -11.794], [0.298, 0.44, -11.834], [3.412, 7.636, -11.575], [4.733, 6.283, -10.72], [1.798, 8.464, -10.64], [4.944, 8.788, -10.853], [3.419, 0.124, -10.506], [3.222, 3.748, -10.533], [6.436, 7.44, -10.5], [1.12, 6.031, -11.433], [1.565, 10.388, -10.106], [5.272, 10.614, -10.091], [5.087, 4.434, -10.033], [2.714, 1.912, -9.875], [0.259, 1.828, -9.844], [1.305, 4.398, -10.123], [6.502, 7.446, -8.455], [1.658, 10.278, -8.139], [4.962, 10.296, -8.158], [4.885, 4.649, -8.099], [3.224, 1.868, -7.987], [3.274, 7.456, -8.133], [1.594, 4.699, -8.178], [6.438, 1.853, -7.927], [1.696, 8.372, -7.626], [4.835, 8.402, -7.63], [3.248, 5.634, -7.598], [-0.0, 5.634, -7.513], [3.311, 11.173, -7.516], [4.821, 2.818, -7.41], [0.071, 11.176, -7.4], [1.601, 2.862, -7.421], [0.026, -0.018, -5.454], [3.262, 11.195, -5.531], [1.618, 2.826, -5.472], [6.48, 5.637, -5.557], [4.852, 2.815, -5.45], [3.241, 5.606, -5.565], [1.616, 8.399, -5.606], [4.885, 8.408, -5.608], [4.872, 10.25, -4.906], [1.656, 10.243, -4.907], [6.476, 1.868, -4.893], [4.853, 4.703, -4.908], [3.232, 1.847, -4.902], [1.63, 4.711, -4.903], [6.487, 7.504, -4.912], [3.253, 7.48, -4.96], [4.858, 10.284, -2.929], [1.619, 10.284, -2.929], [6.478, 1.87, -2.929], [4.858, 4.675, -2.929], [3.239, 1.87, -2.929], [1.619, 4.675, -2.929], [6.478, 7.48, -2.929], [3.239, 7.48, -2.929], [0.0, 0.0, -2.296], [3.239, 11.219, -2.296], [1.619, 2.805, -2.296], [6.478, 5.61, -2.296], [4.858, 2.805, -2.296], [3.239, 5.61, -2.296], [1.619, 8.415, -2.296], [4.858, 8.415, -2.296], [0.0, 0.0, -0.316], [3.239, 11.219, -0.316], [1.619, 2.805, -0.316], [6.478, 5.61, -0.316], [4.858, 2.805, -0.316], [3.239, 5.61, -0.316], [1.619, 8.415, -0.316], [4.858, 8.415, -0.316], [4.858, 10.284, 0.316], [1.619, 10.284, 0.316], [6.478, 1.87, 0.316], [4.858, 4.675, 0.316], [3.239, 1.87, 0.316], [1.619, 4.675, 0.316], [6.478, 7.48, 0.316], [3.239, 7.48, 0.316], [4.858, 10.284, 2.296], [1.619, 10.284, 2.296], [6.478, 1.87, 2.296], [4.858, 4.675, 2.296], [3.239, 1.87, 2.296], [1.619, 4.675, 2.296], [6.478, 7.48, 2.296], [3.239, 7.48, 2.296], [0.0, 0.0, 2.929], [3.239, 11.219, 2.929], [1.619, 2.805, 2.929], [6.478, 5.61, 2.929], [4.858, 2.805, 2.929], [3.239, 5.61, 2.929], [1.619, 8.415, 2.929], [4.858, 8.415, 2.929], [0.012, -0.018, 4.97], [3.235, 11.183, 4.949], [1.64, 2.826, 4.938], [6.431, 5.598, 4.888], [4.887, 2.763, 4.891], [3.179, 5.624, 4.881], [1.561, 8.368, 4.933], [4.835, 8.45, 4.91], [4.862, 10.294, 5.619], [1.623, 10.221, 5.581], [6.518, 1.868, 5.532], [4.816, 4.676, 5.631], [3.251, 1.855, 5.511], [1.565, 4.704, 5.564], [6.433, 7.415, 5.751], [3.226, 7.491, 5.281], [4.915, 3.079, 7.636], [6.589, 0.022, 8.082], [3.599, 5.504, 7.719], [5.213, 8.227, 7.762], [6.493, 5.89, 8.016], [1.685, 10.182, 7.585], [3.321, 1.88, 7.531], [1.758, 2.942, 8.083], [6.564, 1.942, 7.608], [1.671, 4.847, 7.609], [1.639, 8.387, 8.467], [4.906, 10.244, 7.721], [3.443, 7.401, 8.288], [5.134, 4.638, 8.804], [6.413, 7.499, 9.218], [3.22, 0.036, 8.19], [1.942, 2.969, 10.139], [5.186, 4.599, 10.683], [0.344, 1.964, 10.478], [2.086, 8.56, 10.408], [4.912, 10.577, 10.348], [2.007, 4.757, 10.827], [3.8, 7.634, 10.294], [3.186, 11.391, 10.251], [7.077, 7.452, 11.101], [0.306, 5.428, 11.337], [3.648, 5.751, 11.209], [3.345, 1.917, 11.075], [6.666, 0.085, 10.143], [5.239, 2.663, 11.286], [1.673, 10.301, 11.06], [4.831, 9.01, 11.392], [1.806, 6.826, 12.764], [0.906, 9.533, 12.854], [3.344, 2.18, 13.032], [0.784, 3.607, 13.243], [5.577, 7.175, 13.027], [0.372, 5.619, 13.5], [3.658, 6.324, 13.26], [5.329, 2.623, 13.426], [5.351, 9.287, 13.324], [4.812, 4.591, 13.679], [3.82, 10.651, 13.99], [3.678, 8.188, 14.158], [2.031, 2.586, 14.509], [2.15, 9.612, 14.5], [0.318, 0.583, 14.541], [2.193, 5.755, 15.532], [4.419, 0.267, 15.877], [4.401, 4.206, 16.02], [6.294, 9.569, 16.023], [6.21, 2.285, 16.09], [4.354, 7.715, 16.153], [6.301, 5.955, 16.214], [3.041, 2.199, 17.173], [3.077, 5.912, 17.639], [3.001, 9.689, 17.237], [1.15, 0.356, 17.263], [1.175, 4.036, 17.451], [1.195, 7.783, 17.426], [5.442, 2.186, 18.685], [5.462, 5.903, 18.798], [5.458, 9.685, 18.658], [3.589, 0.33, 18.668], [3.604, 4.001, 18.809], [3.625, 7.838, 18.826], [0.346, 0.318, 19.947], [0.36, 4.036, 20.033], [0.356, 7.81, 20.008], [2.218, 2.161, 20.02], [2.23, 5.927, 20.125], [2.217, 9.69, 19.996], [4.396, 0.297, 21.325], [4.422, 4.03, 21.384], [4.427, 7.799, 21.387], [6.254, 2.158, 21.476], [6.261, 5.917, 21.53], [6.255, 9.666, 21.468], [3.042, 2.149, 22.642], [3.067, 5.924, 22.681], [3.033, 9.666, 22.648], [1.169, 0.301, 22.675], [1.185, 4.024, 22.714], [1.19, 7.805, 22.705]]}}], "notes_on_the_results": {"notes": ["in cell 1 one or more of the contact's atoms have at least four O neighbours, as in their oxide, which the mixed layer's thickness can miss; the barrier is that of this reacted interface", "in cell 1 the two interfaces together hold much more O than the semiconductor's formula gives, as the search could add and remove atoms; a real contact with less O to draw on could have another barrier", "at electron barriers under 0.37 eV the Fermi level is inside r²SCAN's own conduction band, whose electrons may hold the barrier up", "in its cell the two crystals have mixed, so the interface isn't abrupt: the barrier there is that of the mixed layer found, and not of the contact's own crystal and face, and the interface energy includes the heat of that reaction, as far as this thin cell and short search let it go", "the search could add or remove atoms at the chemical potentials given, as if from a reservoir, and the interface energy includes what that gained; had the two crystals been their only source, with pure elements left over, the same cells would give 0.30 J/m², or less if those elements reacted in turn"]}, "run_times": ["structure search with the learned potential PET-MAD (213 atoms): 1,334 s on 16 vCPUs (AMD EPYC).", "r²SCAN relaxation in our DFT code (213 atoms): 660 s on 16 vCPUs (AMD EPYC).", "r²SCAN single point in our DFT code (213 atoms): 1,213 s on 16 vCPUs (AMD EPYC)."]}